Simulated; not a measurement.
{"formula": "GdNiO2", "space_group": "C2/m", "property": "infrared spectrum", "method": {"name": "PBEsol+U (U = 6.2 eV on Ni), from the harmonic vibrations at Γ and the Born charges", "program": "dft", "known_error": "In our tests of r²SCAN on 200 measured infrared and Raman lines of 41 crystals, half of the frequencies were within 1.6% and nine in ten within 7%, soft ones worst, but no intensity was compared with a measurement; none of those tests was in PBEsol+U."}, "notes": ["The lines are at their harmonic, transverse frequencies. Stability away from Γ wasn't calculated. Intensities are areas, averaged over directions and for a mole of the formula as it's written. A relative one has the largest as 100, and is null where symmetry forbids the line. Brackets give the direction of the field that is absorbed. Only the main shares of the kinetic energy are given. A line with no motion named may still stretch bonds.", "The remaining notes are on the crystal's structure and ground state.", "In our tests on oxides, the gap in r²SCAN with a U missed measured ones by 0.5 eV on average, and was about as often too wide as too narrow.", "r²SCAN+U can choose the wrong magnetic order, or give one to a crystal that really has none."], "caution": "Some of these results are doubtful; see the notes after them.", "structure": {"cell": {"a": 6.244, "b": 3.644, "c": 5.928, "beta": 107.68}, "sites": [["Gd", "2a", 0, 0, 0], ["Ni", "2d", 0, 0.5, 0.5], ["O", "4i", 0.386, 0, 0.1801]], "relaxed_in": "r²SCAN+U (U = 2.4 eV on Ni)", "starting_structure": "a calculated one from the Alexandria database"}, "values": {"infrared_active_lines": 6, "strongest_line_cm-1": 288, "its_intensity_km_per_mol": 748, "total_intensity_km_per_mol": 2199, "highest_polar_longitudinal_frequency_cm-1": 695, "lines": [{"frequency_cm-1": 107, "symmetry": "Bu (⊥ b)", "relative_intensity": 3, "raman_active": false, "kinetic_energy": "Ni 74%, Gd 26%"}, {"frequency_cm-1": 122, "symmetry": "Au (∥ b)", "relative_intensity": 7, "raman_active": false, "kinetic_energy": "Ni 71%, Gd 28%"}, {"frequency_cm-1": 217, "symmetry": "Bu (⊥ b)", "relative_intensity": 14, "raman_active": false, "kinetic_energy": "Ni 48%, Gd 36%, O 15%", "motion": "shifts NiO₂ groups"}, {"frequency_cm-1": 288, "symmetry": "Bu (⊥ b)", "relative_intensity": 100, "raman_active": false, "kinetic_energy": "O 87%", "motion": "bends NiO₂ groups"}, {"frequency_cm-1": 306, "symmetry": "Au (∥ b)", "relative_intensity": 88, "raman_active": false, "kinetic_energy": "O 87%", "motion": "bends NiO₂ groups"}, {"frequency_cm-1": 353, "symmetry": "Bg", "relative_intensity": null, "raman_active": true, "kinetic_energy": "O 100%", "motion": "turns NiO₂ groups"}, {"frequency_cm-1": 362, "symmetry": "Ag", "relative_intensity": null, "raman_active": true, "kinetic_energy": "O 100%", "motion": "turns NiO₂ groups"}, {"frequency_cm-1": 608, "symmetry": "Bu (⊥ b)", "relative_intensity": 82, "raman_active": false, "kinetic_energy": "O 72%, Ni 28%", "motion": "stretches Ni–O antisymmetrically"}, {"frequency_cm-1": 642, "symmetry": "Ag", "relative_intensity": null, "raman_active": true, "kinetic_energy": "O 100%", "motion": "stretches Ni–O symmetrically"}]}, "ground_state": {"method": "r²SCAN+U", "program": "dft", "energy_above_hull_meV_per_atom": 296, "magnetic_order": "antiferromagnetic"}, "notes_on_the_results": {"notes": ["Perturbation theory here doesn't take r²SCAN+U with spin, so the crystal was relaxed again in PBEsol+U, with a U of 6.2 eV on Ni. These results are for that crystal, and the structure that is given is the one from which it began. The new cell is 1.4% smaller, and its gap on the k-mesh is 2.45 eV.", "By symmetry, the optical modes are 2Ag + Bg, seen in Raman spectra alone; and 2Au + 4Bu, seen in infrared spectra alone.", "The second strongest line, at 306 cm⁻¹, is 88% as strong as the strongest, so a small error could make them change places.", "The Born charges, as means over directions and each element's atoms, are 4.01 for Gd, 0.50 for Ni and −2.25 for O.", "The remaining notes are on the crystal's structure and ground state.", "The lowest calculated mixture of competing phases rests on the fitted energy of Ni, with which that metal's compounds are usually off by 0.1 eV for each of its atoms, and seldom by over 0.3. Alloys and other metal-rich compounds of Ni are left out in r²SCAN+U, and one of them might lower the mixture.", "In rougher runs, whose k-points may differ, another magnetic order has nearly the lowest one's energy, and a gap in r²SCAN+U that is about 0.4 eV narrower."]}, "run_times": {"this_property": ["PBEsol+U single point, 4 runs (16 atoms, spin-polarised): from 13 s (24 k-points, light settings) to 27 s (40 k-points) on 4 vCPUs, summing to 78 s.", "PBEsol+U single point (16 atoms, 160 k-points, spin-polarised): 29 s on 16 vCPUs (AMD EPYC).", "PBEsol+U search for the lowest filling of the orbitals, 2 runs (16 atoms, 12 k-points, spin-polarised, light settings): 13 to 57 s each on 4 vCPUs (Intel Xeon).", "PBEsol+U relaxation (16 atoms, 40 k-points, spin-polarised, 8 steps): 68 s on 16 vCPUs (AMD EPYC).", "PBEsol+U single point with band energies, 3 runs (16 atoms, 160 k-points, spin-polarised): from 18 s (bands at 15 k-points) to 47 s (bands at 87 k-points) on 16 vCPUs, summing to 85 s.", "PBEsol+U DFPT Γ-point phonons, permittivity and Born charges with their ground state (16 atoms, 60 k-points, 840-point k-mesh for the field's response in a reduced basis, spin-polarised): 16 min on 32 vCPUs (Intel Xeon).", "Together these used 9.7 vCPU-hours."]}}